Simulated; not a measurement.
{"formula": "CdP2", "space_group": "P2_1/c", "property": "effective masses", "method": {"name": "r²SCAN without spin–orbit coupling or phonons, as the bare bands' conductivity masses, averaged over each edge's carriers at 300 K", "program": "The DFT code and BoltzTraP2 26.3.1", "known_error": "In our tests against HSE06 with spin–orbit coupling, r²SCAN's mean masses were 8% off for the electrons of 12 semiconductors and 13% off for the holes of nine, which were mostly too light."}, "notes": ["A carrier's mass is the harmonic mean over directions.", "The distance to the next band is the least at one k-point, among the states within 0.1 eV of the edge."], "values": {"electron_mass_mₑ": 0.28, "electron_masses_by_direction_mₑ": {"at 2° from c": 0.15, "across that direction": 0.48}, "electron_density_of_states_mass_mₑ": 0.3, "effective_density_of_conduction_states_at_300_K_per_cm3": 4.2e+18, "conduction_bottom_at": "Γ", "distance_to_the_next_conduction_band_eV": 0.47, "hole_mass_mₑ": 0.44, "hole_masses_by_direction_mₑ": {"along c": 0.17, "normal to the bc plane": 1.5, "along b": 6.8}, "hole_density_of_states_mass_mₑ": 1.2, "effective_density_of_valence_states_at_300_K_per_cm3": 3.4e+19, "valence_top_at": "Γ", "distance_to_the_next_valence_band_eV": 0.03}, "structure": {"cell": {"a": 9.502, "b": 7.631, "c": 7.954, "beta": 102.09}, "sites": [["Cd", "4e", 0.0749, 0.244, 0.3922], ["Cd", "4e", 0.3971, 0.5945, 0.2268], ["P", "4e", 0.0956, 0.7427, 0.8998], ["P", "4e", 0.2342, 0.5245, 0.4498], ["P", "4e", 0.244, 0.5213, 0.9183], ["P", "4e", 0.3635, 0.5672, 0.712]], "relaxed_in": "r²SCAN", "starting_structure": "a guess, made by putting other elements into another crystal's structure, and relaxing or resizing it with learned potentials"}, "ground_state": {"method": "r²SCAN", "program": "dft", "energy_above_hull_meV_per_atom": 10, "magnetic_order": "none"}, "notes_on_the_results": {"notes": ["The remaining notes are on the crystal's structure and ground state.", "The crystal lies 10 meV per atom above another structure of this formula, one from the Materials Project in space group P4_12_12.", "At its size, the gap in r²SCAN is typically 20 to 40% too narrow, by our tests, and can be under half the real one."]}, "run_times": {"this_property": ["r²SCAN single point with band energies, 6 runs (24 atoms, 40 k-points): from 17 s (bands at 32 k-points) to 59 s (bands at 320 k-points) on 16 vCPUs (AMD EPYC), summing to 4.0 min.", "BoltzTraP2, band interpolation and Boltzmann transport (24 atoms, 4 bands, 675 irreducible k-points): 11 s on 4 vCPUs (AMD EPYC).", "Together these used 65 vCPU-minutes."]}}